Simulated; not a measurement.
{"formula": "Li4MoO5", "space_group": "P-1", "property": "relaxed structure and formation energy", "method": {"name": "r²SCAN", "program": "dft", "known_error": "On oxides and halides in our tests, it missed measured formation enthalpies by 0.07 eV per atom and volumes by 1% on average. Its competing phases and elements may have used any of our builds. Put on one zero, their energies agreed within 0.13 meV per atom in nine of ten, but about one magnetic run in fifty ended in another state."}, "notes": ["A learned potential took the relaxation's first steps, and DFT finished it. No distortion of lower symmetry was looked for, except any that an order of spins or orbitals brings, so the crystal may be unstable against one.", "The hull is built from a list of measured and predicted phases of these elements, in the same method. Most of those were relaxed by a learned potential and then loosely by DFT, which in a few left the potential's cell as it was.", "In our tests the cohesive energies of 22 transition metals missed by 0.4 eV per atom on average, and a compound carries its elements' errors in proportion.", "A label such as Li1 counts that element's sites, in the structure's order.", "The formation energy is relative to bcc Li, bcc Mo and O₂ molecules.", "A real form can lie above another if it is made at high pressure or temperature. DFT can also misrank two forms, as r²SCAN puts rutile above anatase, and hcp Co above bcc.", "In a wide-gap oxide of Ti, V, Nb, Ta, Mo or W, the gap in r²SCAN is typically 0 to 15% below the measured edge of absorption, by our tests."], "structure": {"cell": {"a": 5.045, "b": 5.111, "c": 7.652, "alpha": 107.93, "beta": 102.26, "gamma": 101.52}, "sites": [["Li", "1a", 0, 0, 0], ["Li", "1f", 0.5, 0, 0.5], ["Li", "2i", 0.0784, 0.1872, 0.703], ["Li", "2i", 0.1878, 0.3844, 0.3886], ["Li", "2i", 0.2809, 0.6046, 0.0986], ["Mo", "2i", 0.3979, 0.7678, 0.7824], ["O", "2i", 0.0755, 0.6069, 0.8447], ["O", "2i", 0.1696, 0.8125, 0.5753], ["O", "2i", 0.2759, 0.0129, 0.2479], ["O", "2i", 0.3688, 0.1782, 0.9595], ["O", "2i", 0.4504, 0.4259, 0.6614]], "relaxed_in": "r²SCAN", "before_relaxation": {"source": "a measured one from the Crystallography Open Database", "space_group": "P-1", "cell": {"a": 5.064, "b": 5.119, "c": 7.727, "alpha": 108.58, "beta": 101.7, "gamma": 101.48}, "sites": [["Li", "1a", 0, 0, 0], ["Li", "1f", 0.5, 0, 0.5], ["Li", "2i", 0.0799, 0.2009, 0.7056], ["Li", "2i", 0.1993, 0.3864, 0.3967], ["Li", "2i", 0.2864, 0.6016, 0.097], ["Mo", "2i", 0.3931, 0.7773, 0.7811], ["O", "2i", 0.077, 0.6104, 0.8431], ["O", "2i", 0.1676, 0.8158, 0.5742], ["O", "2i", 0.2768, 0.0105, 0.2508], ["O", "2i", 0.3677, 0.177, 0.9596], ["O", "2i", 0.4517, 0.4362, 0.664]]}}, "values": {"formation_energy_eV_per_atom": -2.285, "energy_above_hull_meV_per_atom": 11, "cohesive_energy_eV_per_atom": 4.9, "band_gap_eV": 3.14, "gap_is_direct": false, "least_direct_gap_eV": 3.19, "density_g_per_cm3": 3.85, "volume_Å3_per_atom": 8.79, "magnetic_order": "none", "dimensions_of_bonding": 3, "is_polar": false, "nearest_neighbours_Å": {"Mo–O": 1.81, "Li–O": 2.0}, "neighbours": {"Li1, Li2, Li4 and Li5": "6 O at 2.00 to 2.29 Å [LiO₆ octahedron, uneven bonds, angles 79 to 98°]", "Li3": "6 O at 2.04 to 2.23 Å [LiO₆ octahedron, angles 80 to 97°]", "Mo": "6 O at 1.81 to 2.17 Å [MoO₆ octahedron, uneven bonds, angles 77 to 100°]", "O1, O2, O3 and O5": "1 Mo at 1.81 to 1.90 Å and 5 Li at 2.00 to 2.25 Å", "O4": "2 Mo at 1.98 and 2.17 Å and 4 Li at 2.03 to 2.29 Å"}, "shortest_distances_of_other_pairs_Å": {"Li–Li": 2.73, "Li–Mo": 2.8, "Mo–Mo": 3.24}, "lowest_mixture_of_other_formulas": [{"formula": "Li2MoO4", "space_group": "R-3", "share_of_atoms": 0.7, "formation_energy_eV_per_atom": -2.323, "structure_is_from": "the Materials Project"}, {"formula": "Li2O", "space_group": "Fm-3m", "share_of_atoms": 0.3, "formation_energy_eV_per_atom": -1.982, "structure_is_from": "the Materials Project"}], "energy_above_that_mixture_meV_per_atom": -65}, "measured": ["Measured at an unlisted temperature: a = 5.064 Å, b = 5.119 Å, c = 7.727 Å, α = 108.58°, β = 101.70° and γ = 101.48° (Hoffmann and Hoppe, Zeitschrift für anorganische und allgemeine Chemie 573, 157, 1989; COD 1535531). The relaxed volume is 1.4% smaller. In the measured cell, the relaxed fractional coordinates put every atom within 0.08 Å of its measured place.", "Measured: volume 8.91 Å³/atom (diffraction)."], "notes_on_the_results": {"notes": ["Through its 6 O, each Li shares edges with 8 to 10 Li and 2 to 4 Mo, and corners with 3 to 6 Li (Li–O–Li 168 to 174°) and 0 to 3 Mo. Through its 6 O, Mo shares edges with 11 Li and 1 Mo, and corners with 6 Li.", "The crystal lies 11 meV per atom above another structure of this formula, one from OQMD in space group C2/c. That structure has a formation energy of −2.297 eV per atom and 10.1 Å³ per atom, and is listed with 20 atoms in its primitive cell. On its own mesh of k-points, that structure's gap is 3.4 eV in r²SCAN.", "The relaxed crystal is itself among the listed phases, and the Materials Project or the COD lists a sample in its space group.", "No moments survive from a start with parallel spins.", "The band gap is indirect, from the zone-boundary point k = (0.5, 0, −0.5) to a point near k = (0.28, 0.33, −0.37). The least direct gap lies at a point near k = (0.25, 0.29, −0.25). Here k is in the reciprocal axes of the conventional cell."]}, "run_times": {"relaxation_and_ground_state": ["r²SCAN single point, 2 runs (20 atoms): 6 s (72 k-points, spin-polarised) and 9 s (216 k-points) on 16 vCPUs (AMD EPYC).", "r²SCAN relaxation (20 atoms, 72 k-points, 8 steps): 15 s on 16 vCPUs (AMD EPYC).", "r²SCAN single point with band energies, 3 runs (20 atoms, 60 k-points): from 5 s (bands at 30 k-points) to 13 s (bands at 196 k-points) on 16 vCPUs (AMD EPYC), summing to 26 s.", "Together these used 15 vCPU-minutes."]}}